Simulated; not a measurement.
{"material": "amorphous SiO₂/largely crystalline HfO₂ with an oxide layer of W", "family": "dipole layers between amorphous silica and largely crystalline hafnia", "design": {"dopant": "W", "codopant": null, "share": 50}, "added_cations_1e14_per_cm2": {"W": 7.26}, "method": "Learned potentials made this structure. NEP89 quenched the two films, and PET-MAD relaxed them, and then, with every mass set to 25 u, melted the middle of the stack at 5000 K, held it at 3200 K for 4.5 ps, cooled it to 1400 K in 9 ps and then to 100 K, and relaxed it. r²SCAN at 500 eV (PAW, Γ point, dipole correction) then relaxed it for up to 12 steps, towards 0.12 eV/Å. Atoms tagged 0 stayed where the potentials put them, and those tagged 2 moved as one body. The undoped stacks' and crystalline oxides' values were calculated beforehand in the DFT code, with the same PAW files. A threshold shift is the vacuum step of a blank, which is the same stack with a layer of HfO₂, less this stack's.", "check_against_measurements": "This method missed its check: for six elements, differences between mean shifts were 0.32 V off, where 0.25 was allowed and predicting no change gives 0.44. That supports a large change's direction, and not its size. The other quantities are unchecked. No measured shift was compared for W.", "limits": "There is no silicon channel, gate metal or fixed charge, and the layer was put at the interface by hand. The potentials have no explicit long-range electrostatics. PET-MAD's energies favour large dipoles more than r²SCAN's do, so it probably exaggerates differences between layers. The slab's free faces can set its gap. The melt's height is fixed by an assumed volume for each oxide, which the added thickness mostly repeats.", "note": "This is one small glass. Its step scatters from glass to glass by 0.6 to 1.2 V, depending on the layer, so only the mean of many is a prediction. A state's shares are as the DFT code divides it among the atoms, and another division would give other shares.", "zero_of_the_shifts": "The blank only adds HfO₂ to HfO₂, which should shift nothing, yet its vacuum step lies 0.26 ± 0.05 V from that of the stack with no layer, for an unknown cause. So the zero of these shifts is unsure by about that much, and those from the blank were mostly more negative than the measured ones. This layer's mean shift is negative from the blank and positive from the stack with no layer, so the calculation doesn't show which way it moves a threshold.", "threshold_shift_of_all_cells_V": {"mean": -0.239, "standard_error": 0.08, "cells": 127, "mean_from_the_stack_with_no_layer": 0.022}, "r2SCAN": {"vacuum_step_hafnia_less_silica_eV": -1.27, "slab_gap_eV": 2.804, "highest_filled_state_shares": {"O": 0.96, "Si": 0.0, "Hf": 0.04, "W": 0.01}, "lowest_empty_state_shares": {"O": 0.39, "Si": 0.0, "Hf": 0.04, "W": 0.57}, "threshold_shift_V": -0.082, "largest_force_left_eV_per_angstrom": 0.074, "dopants": {"W": {"effective_coordination_number": 4.47, "oxygen_bond_angstrom": 1.834, "share_of_its_oxygens_on_Si": 0.12, "share_of_its_oxygens_on_Hf": 0.47}}, "Si_O_Si_bridges": 46, "oxygens_on_one_Si": 4, "O_O_bonds": 0}, "structure_from_the_learned_potentials": {"cell_angstrom": [10.5, 10.5, 31.0], "elements": "O O O O Si O O Si O Si O Si O O O O O Si Si O O Si Si Si O Si O O O Si O O O Si Si O O O Si O Si O O Si O Si O O Si O O O O O Si O O O O O O Si O Si Si O O O Si O O Si O O Hf O O O O O Hf O Hf Hf O O O Hf Hf O Hf Hf O O Hf Hf O O O O O O O O O Hf O O Hf Hf O O O O O O O Hf O O O Hf Hf Hf O Hf Hf O O O Hf O O O Hf O O O Hf O Hf O Hf O W O O O O O W W W O W O O O O O O W O O O W O O O W O O O O O O", "tags": "11101010110011101010101001111111010100000111000000000001100111001111000111221212221211212222211111112212122121221211212111211122221221122111212211111111111111111111111111111111", "positions_angstrom": [[3.031, 6.196, 11.597], [8.002, 8.536, 9.698], [10.088, 3.036, 12.153], [5.884, 2.443, 5.702], [0.689, 1.988, 11.606], [0.564, 1.267, 5.617], [5.842, 2.581, 20.576], [8.22, 1.629, 8.502], [8.166, 6.058, 9.905], [3.95, 5.431, 10.535], [4.979, 0.571, 7.468], [3.121, 4.092, 7.885], [7.324, 10.261, 11.632], [0.742, 9.509, 9.961], [1.414, 8.259, 12.201], [8.508, 2.124, 5.463], [9.485, 8.918, 11.88], [9.2, 8.319, 6.08], [1.538, 8.3, 9.217], [8.0, 7.351, 5.474], [5.744, 0.998, 10.044], [5.835, 0.018, 8.721], [7.991, 8.841, 11.287], [1.862, 1.843, 8.98], [3.276, 1.653, 5.834], [4.467, 7.819, 9.214], [8.294, 1.802, 10.094], [3.139, 5.028, 9.195], [0.734, 5.57, 12.308], [1.522, 6.758, 11.56], [6.324, 5.111, 11.988], [1.023, 6.938, 9.992], [7.012, 6.582, 7.751], [7.585, 6.012, 11.461], [3.934, 6.487, 6.372], [3.086, 8.481, 9.709], [9.583, 1.3, 7.699], [5.411, 6.386, 5.678], [4.66, 1.943, 6.652], [0.157, 7.94, 5.43], [6.974, 6.236, 6.149], [0.626, 0.46, 12.174], [3.189, 1.794, 9.946], [10.056, 4.564, 12.691], [1.915, 0.639, 7.888], [9.534, 1.0, 6.096], [1.792, 3.168, 8.017], [2.84, 7.321, 5.513], [8.152, 7.243, 8.711], [7.395, 0.229, 8.314], [2.162, 9.77, 5.627], [4.149, 7.168, 7.814], [7.429, 4.682, 5.831], [3.195, 5.057, 6.597], [1.643, 8.293, 6.01], [2.59, 3.644, 16.533], [5.035, 6.587, 10.123], [9.048, 9.944, 5.829], [7.467, 2.858, 7.744], [7.293, 7.536, 11.955], [4.367, 3.933, 11.043], [7.045, 1.256, 11.041], [4.41, 3.12, 7.741], [1.981, 0.748, 6.243], [3.538, 2.517, 11.375], [0.609, 1.901, 9.988], [5.523, 9.0, 9.073], [2.078, 2.709, 12.042], [7.337, 3.072, 6.136], [9.196, 7.953, 7.683], [1.437, 8.235, 7.607], [0.465, 9.448, 11.582], [10.036, 4.364, 14.326], [5.754, 1.683, 16.486], [2.274, 0.509, 25.142], [0.521, 6.908, 25.566], [3.828, 3.302, 21.936], [2.277, 9.756, 23.557], [9.166, 8.469, 19.956], [5.775, 9.763, 23.554], [9.273, 0.51, 25.14], [5.774, 7.236, 23.755], [9.289, 9.994, 21.393], [5.774, 0.513, 25.138], [10.073, 5.953, 19.034], [0.489, 0.616, 21.677], [5.774, 1.986, 23.748], [7.763, 2.205, 20.1], [7.525, 8.35, 24.038], [7.525, 4.468, 25.511], [5.774, 5.763, 25.143], [0.526, 3.096, 24.04], [4.025, 4.467, 25.514], [0.599, 5.909, 21.551], [4.12, 7.23, 20.293], [0.562, 1.958, 20.096], [4.253, 4.399, 13.691], [8.36, 6.266, 21.186], [6.062, 6.212, 20.458], [4.104, 6.908, 18.167], [0.524, 4.466, 25.511], [9.275, 7.231, 23.745], [0.468, 8.618, 21.831], [7.527, 6.91, 25.565], [7.49, 8.613, 21.87], [7.525, 3.1, 24.037], [2.274, 7.229, 23.752], [5.931, 8.572, 19.915], [4.023, 8.348, 24.042], [9.498, 4.641, 21.473], [7.524, 9.718, 25.513], [0.523, 9.715, 25.508], [0.6, 3.309, 21.886], [2.274, 1.979, 23.75], [7.486, 0.629, 21.478], [4.206, 8.609, 21.909], [4.022, 6.908, 25.57], [5.563, 4.444, 21.397], [9.275, 1.982, 23.75], [7.632, 3.62, 21.797], [5.409, 0.507, 19.226], [2.284, 4.708, 21.358], [4.024, 3.099, 24.04], [3.908, 2.138, 20.123], [6.052, 9.583, 16.866], [2.313, 10.003, 21.488], [2.274, 5.759, 25.143], [5.774, 4.514, 23.556], [4.024, 1.659, 25.566], [4.026, 9.717, 25.515], [3.343, 4.956, 18.049], [7.523, 1.66, 25.563], [9.272, 9.759, 23.555], [0.974, 1.59, 17.946], [5.754, 10.038, 21.417], [9.275, 4.508, 23.554], [0.524, 1.657, 25.569], [7.819, 4.855, 16.574], [0.665, 7.418, 20.095], [7.236, 2.892, 18.232], [9.274, 5.762, 25.137], [2.096, 3.394, 19.757], [0.525, 8.345, 24.037], [2.276, 4.508, 23.558], [6.53, 3.304, 16.595], [7.735, 6.897, 18.433], [3.942, 5.87, 21.773], [0.847, 2.005, 15.366], [4.108, 0.643, 21.625], [4.542, 2.043, 12.536], [2.481, 7.87, 17.249], [10.039, 3.184, 15.696], [5.638, 3.65, 13.008], [9.313, 0.832, 19.789], [2.319, 1.903, 16.805], [4.424, 4.33, 19.641], [2.435, 8.468, 20.216], [9.676, 6.952, 16.362], [6.943, 2.395, 12.134], [3.369, 0.641, 16.04], [6.531, 3.484, 14.598], [7.481, 7.495, 20.188], [3.687, 1.964, 18.084], [3.582, 9.418, 17.943], [2.341, 6.037, 19.718], [9.06, 5.879, 17.506], [2.113, 6.114, 16.897], [8.532, 2.335, 15.852], [10.255, 4.203, 17.138], [4.866, 0.124, 17.484], [2.282, 0.835, 20.002], [8.727, 5.319, 12.341], [2.428, 8.524, 15.682], [0.969, 8.25, 18.146], [9.432, 3.379, 19.917], [5.151, 4.324, 16.991]]}, "structure_after_r2SCAN": {"cell_angstrom": [10.5, 10.5, 31.0], "elements": "O O O O Si O O Si O Si O Si O O O O O Si Si O O Si Si Si O Si O O O Si O O O Si Si O O O Si O Si O O Si O Si O O Si O O O O O Si O O O O O O Si O Si Si O O O Si O O Si O O Hf O O O O O Hf O Hf Hf O O O Hf Hf O Hf Hf O O Hf Hf O O O O O O O O O Hf O O Hf Hf O O O O O O O Hf O O O Hf Hf Hf O Hf Hf O O O Hf O O O Hf O O O Hf O Hf O Hf O W O O O O O W W W O W O O O O O O W O O O W O O O W O O O O O O", "tags": "11101010110011101010101001111111010100000111000000000001100111001111000111221212221211212222211111112212122121221211212111211122221221122111212211111111111111111111111111111111", "positions_angstrom": [[3.013, 6.2, 11.598], [7.973, 8.53, 9.695], [10.035, 3.008, 12.117], [5.884, 2.443, 5.702], [0.651, 1.964, 11.589], [0.564, 1.267, 5.617], [6.151, 2.46, 20.536], [8.22, 1.629, 8.502], [8.174, 6.06, 9.92], [3.935, 5.433, 10.541], [4.979, 0.571, 7.468], [3.121, 4.092, 7.885], [7.302, 10.25, 11.629], [0.718, 9.496, 9.951], [1.374, 8.23, 12.186], [8.508, 2.124, 5.463], [9.455, 8.885, 11.861], [9.2, 8.319, 6.08], [1.54, 8.305, 9.209], [8.0, 7.351, 5.474], [5.731, 0.99, 10.042], [5.835, 0.018, 8.721], [7.957, 8.823, 11.286], [1.862, 1.843, 8.98], [3.276, 1.653, 5.834], [4.461, 7.822, 9.215], [8.28, 1.793, 10.096], [3.136, 5.02, 9.199], [0.696, 5.519, 12.178], [1.5, 6.741, 11.521], [6.304, 5.095, 11.963], [1.03, 6.929, 9.95], [7.012, 6.582, 7.751], [7.574, 6.0, 11.472], [3.934, 6.487, 6.372], [3.083, 8.495, 9.707], [9.583, 1.3, 7.699], [5.411, 6.386, 5.678], [4.66, 1.943, 6.652], [0.157, 7.94, 5.43], [6.974, 6.236, 6.149], [0.577, 0.438, 12.153], [3.174, 1.806, 9.967], [10.04, 4.537, 12.653], [1.915, 0.639, 7.888], [9.534, 1.0, 6.096], [1.792, 3.168, 8.017], [2.84, 7.321, 5.513], [8.152, 7.243, 8.711], [7.395, 0.229, 8.314], [2.162, 9.77, 5.627], [4.149, 7.168, 7.814], [7.429, 4.682, 5.831], [3.195, 5.057, 6.597], [1.643, 8.293, 6.01], [2.782, 3.529, 16.473], [5.019, 6.587, 10.126], [9.048, 9.944, 5.829], [7.467, 2.858, 7.744], [7.258, 7.521, 11.956], [4.322, 3.936, 11.082], [7.029, 1.24, 11.033], [4.41, 3.12, 7.741], [1.981, 0.748, 6.243], [3.502, 2.518, 11.406], [0.598, 1.894, 9.972], [5.52, 8.998, 9.058], [2.032, 2.679, 12.061], [7.337, 3.072, 6.136], [9.196, 7.953, 7.683], [1.437, 8.235, 7.607], [0.429, 9.422, 11.567], [10.189, 4.337, 14.281], [5.97, 1.6, 16.404], [2.586, 0.39, 25.086], [0.834, 6.788, 25.51], [4.128, 3.18, 21.873], [2.59, 9.636, 23.502], [9.455, 8.371, 19.904], [6.087, 9.644, 23.498], [9.586, 0.391, 25.084], [6.087, 7.117, 23.699], [9.596, 9.885, 21.337], [6.086, 0.394, 25.083], [10.373, 5.87, 18.922], [0.792, 0.498, 21.621], [6.086, 1.867, 23.693], [8.062, 2.095, 20.026], [7.838, 8.23, 23.982], [7.837, 4.348, 25.455], [6.086, 5.643, 25.087], [0.838, 2.976, 23.984], [4.338, 4.347, 25.459], [0.887, 5.789, 21.493], [4.411, 7.11, 20.231], [0.86, 1.852, 20.04], [4.294, 4.406, 13.739], [8.684, 6.144, 21.089], [6.362, 6.112, 20.417], [4.355, 6.76, 18.123], [0.837, 4.346, 25.456], [9.587, 7.112, 23.69], [0.775, 8.502, 21.77], [7.84, 6.79, 25.509], [7.787, 8.479, 21.819], [7.838, 2.98, 23.982], [2.587, 7.109, 23.696], [6.233, 8.48, 19.852], [4.336, 8.228, 23.986], [9.794, 4.522, 21.428], [7.837, 9.598, 25.457], [0.835, 9.596, 25.453], [0.911, 3.189, 21.828], [2.587, 1.859, 23.695], [7.778, 0.501, 21.396], [4.507, 8.49, 21.852], [4.335, 6.789, 25.514], [5.865, 4.327, 21.339], [9.588, 1.862, 23.695], [7.938, 3.504, 21.743], [5.629, 0.42, 19.125], [2.585, 4.593, 21.32], [4.336, 2.98, 23.984], [4.228, 2.028, 20.038], [6.327, 9.515, 16.812], [2.621, 9.895, 21.432], [2.586, 5.64, 25.088], [6.086, 4.395, 23.5], [4.336, 1.539, 25.51], [4.338, 9.598, 25.459], [3.558, 4.797, 18.03], [7.836, 1.541, 25.508], [9.584, 9.64, 23.499], [1.232, 1.464, 17.913], [6.044, 9.924, 21.376], [9.588, 4.389, 23.498], [0.837, 1.537, 25.514], [8.046, 4.771, 16.532], [0.96, 7.3, 20.035], [7.487, 2.768, 18.169], [9.586, 5.642, 25.082], [2.387, 3.324, 19.67], [0.838, 8.226, 23.981], [2.589, 4.388, 23.503], [6.759, 3.211, 16.536], [8.005, 6.827, 18.369], [4.25, 5.753, 21.718], [1.004, 1.915, 15.314], [4.416, 0.53, 21.571], [4.504, 2.055, 12.573], [2.748, 7.727, 17.193], [10.21, 3.115, 15.619], [5.644, 3.642, 13.014], [9.619, 0.728, 19.742], [2.533, 1.789, 16.728], [4.723, 4.205, 19.594], [2.738, 8.371, 20.148], [9.919, 6.863, 16.269], [6.902, 2.381, 12.121], [3.592, 0.535, 15.951], [6.617, 3.487, 14.557], [7.775, 7.395, 20.139], [3.908, 1.869, 17.996], [3.848, 9.284, 17.827], [2.632, 5.93, 19.702], [9.312, 5.806, 17.431], [2.328, 5.967, 16.91], [8.687, 2.276, 15.735], [10.462, 4.083, 17.082], [5.097, 0.029, 17.381], [2.588, 0.753, 19.967], [8.691, 5.304, 12.394], [2.654, 8.318, 15.603], [1.248, 8.148, 18.094], [9.726, 3.278, 19.856], [5.386, 4.213, 16.988]]}, "run_times": ["melt and quench of 2 cells with the learned potential PET-MAD, 64 runs (176 atoms): 2,266 to 5,828 s each on 4 vCPUs (AMD EPYC, Intel Xeon).", "r²SCAN relaxation, 126 runs (176 atoms): 113 to 816 s each on 16 vCPUs (AMD EPYC, Intel Xeon).", "HSE06 single point, 4 runs (176 atoms): 574 to 992 s each on 16 vCPUs (AMD EPYC, Intel Xeon).", "r²SCAN relaxation (176 atoms): 554 s on 16 vCPUs (AMD EPYC)."]}